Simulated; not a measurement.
{"formula": "Ba2MgC6O6N6", "space_group": "R-3", "property": "point defect", "of": {"defect": "N vacancy"}, "method": {"name": "r²SCAN supercell at one k-point, searched from several starting structures in PBEsol, corrected for its size, and set against HSE06's band edges", "program": "VASP 6.6.1, with our DFT code for the band edges and the permittivity, and pydefect 0.10.1 for the correction", "known_error": "Seven anion vacancies' levels were 0.6 eV from measured ones on average; formation energies were 0.5 eV off for Schottky and Frenkel pairs, nearly all in halides, and a like calculation of neutral oxygen vacancies was 0.8 eV off."}, "notes": ["Charges from +3 to −1 were calculated, in a supercell of 84 atoms whose images lie 9.9 Å apart. There, at one mean-value k-point, away from Γ, VASP relaxed twelve defect structures with PBEsol, and then, with r²SCAN, the best at each charge that the defect held. A relaxation stops, often at its first step in the second functional, once it is predicted to gain under 4 meV more in the first or 8 meV in the second, and that gain is counted. One that runs out of steps may have up to 50 meV left. The size correction (after Kumagai and Oba) uses a static permittivity of 6.9 to 8.7 by axis.", "The remaining notes are on the crystal's structure and ground state.", "The gap in r²SCAN is typically 20 to 30% too narrow, by our tests."], "caution": "Some of these results are doubtful; see the notes after them.", "values": {"host_band_gap_eV": 5.69, "stable_charges": [1, 0, -1], "further_charges_may_be_stable": true, "transition_levels": [{"charges": "+1/0", "above_valence_band_eV": 3.02, "below_conduction_band_eV": 2.68}, {"charges": "0/-1", "above_valence_band_eV": 4.09, "below_conduction_band_eV": 1.61}], "formation_energy_with_fermi_level_at_valence_band_top_eV": {"+1": -0.56, "0": 2.46, "-1": 6.55}, "formation_energy_with_fermi_level_in_mid_gap_eV": 2.29, "growth_for_these_energies": {"chemical_potentials_from_elements_at_0_K_eV": {"N": 0.0}, "in_equilibrium_with": ["elemental C", "solid MgO from the Materials Project", "solid BaCO₃ from the Materials Project", "solid BaC₂O₂N₂ from the Materials Project"]}, "unpaired_electrons": {"+1": 0, "0": 1, "-1": 0}, "capture_of_a_carrier": {"charge_before": 0, "captures": "hole", "zero_phonon_line_eV": 3.02, "relaxation_energy_eV": 1.06, "mean_phonon_energy_meV": 123, "huang_rhys_factor": null, "classical_barrier_to_nonradiative_capture_eV": 0.9, "emission_peak_if_radiative_eV": 1.96, "emission_width_at_300_K_eV": 0.86}}, "structure": {"cell": {"a": 6.986, "c": 16.975}, "sites": [["Ba", "6c", 0, 0, 0.216], ["Mg", "3a", 0, 0, 0], ["C", "18f", 0.0583, 0.2121, 0.5896], ["O", "18f", 0.0265, 0.7772, 0.0778], ["N", "18f", 0.0595, 0.219, 0.4101]], "relaxed_in": "r²SCAN", "starting_structure": "a measured one from the Crystallography Open Database"}, "ground_state": {"method": "r²SCAN", "program": "our DFT code", "energy_above_hull_meV_per_atom": 2, "magnetic_order": "none"}, "notes_on_the_results": {"notes": ["Aligned by the mean electrostatic potential, HSE06's valence-band top lies 0.60 eV below r²SCAN's, and its conduction-band bottom 0.37 eV above r²SCAN's, whose gap is 4.73 eV with the supercell's settings. Unless it is said below, a deep level stays put while those edges move, so its depth changes by that edge's shift.", "At a charge of +1, one O atom nearby moves 1.4 Å towards the site, and then has 1 C at 1.24 Å. At a charge of 0, with one unpaired electron and 90% of the atoms' spin on three C and three O, one O atom nearby moves 1.3 Å towards the site, and then has 1 C at 1.30 Å. At a charge of −1, one O atom nearby moves 1.2 Å towards the site, and then has 1 C at 1.35 Å.", "By these energies the crystal can't form from N₂ and O₂ at 1000 K and 1 bar (−1.03 eV for N and −1.10 eV for O), so the growth that needs the least of those gases is taken, whether or not it is the best.", "At a charge of 0 the defect can capture a hole from the valence-band top, which frees 3.02 eV. The atoms then move, by 3.0 amu^½ Å in mass-weighted distance, and give 1.06 eV to phonons, so the emission peaks at 1.96 eV. Of that relaxation, 0.36 eV is the correction for the cell's size, mostly for the ions' polarisation beyond it. The motion and its forces are only those within the cell. By the forces that set off that motion, the phonons' mean energy is 123 meV, and so the Huang–Rhys factor is 8.6. That makes the band 0.85 eV wide at half its height in the cold, and 0.86 eV at 300 K. The two states' parabolas cross 0.90 eV up, which is the classical barrier to capture without light. Any error in HSE06's gap passes into these energies. Stiff modes rule the phonons' mean energy, and far softer ones the atoms' motion, so that Huang–Rhys factor can't be trusted. The hole is taken from its band's edge, though by this method it first traps itself in this crystal, by 0.55 eV, which would lower the zero-phonon line by as much. In our tests in GaN, this method's emission peaks were 0.15 to 0.9 eV too low.", "With the Fermi level at the valence-band top, O on N's site and a distant vacancy of O together cost 1.1 eV less, so there this vacancy may turn into such a pair.", "With the Fermi level less than 0.56 eV above the valence-band top its energy is below zero, so it would form until it had pushed the Fermi level back.", "Only the nearest neighbours are listed, so longer bonds may be left out. HSE06 often makes so wide a gap too narrow, by a few tenths of an eV or, in the widest, by over 2 eV, so levels may lie further from one edge or both than is given, and one just inside the true gap may be missed. The edges' error also passes into the formation energies of charged states, and of those with a shallow or localised carrier."]}, "run_times": {"this_property": ["Our DFT code, r²SCAN single point (21 atoms, 50 k-points): 9 s on 4 vCPUs (AMD EPYC).", "Our DFT code, HSE06 single point with band energies (21 atoms, 3×3×3 k-mesh, bands at 2 k-points): 35 s on 16 vCPUs (AMD EPYC).", "Our DFT code, r²SCAN single point with band energies (21 atoms, 98 k-points, bands at 4 k-points): 12 s on 4 vCPUs (AMD EPYC).", "Our DFT code, r²SCAN DFPT Γ-point phonons, permittivity and Born charges with their ground state (21 atoms, 50 k-points, further k-points of its own for the field's response): 28 s on 16 vCPUs (AMD EPYC).", "pydefect, finite-size charge corrections, 13 runs: 2 to 4 s each on 4 vCPUs, summing to 35 s.", "Its runs, timed or not, include those on the perfect crystal, and any on an element, but not those behind its hull of competing phases."]}}